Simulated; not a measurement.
{"formula": "MgZn11Al", "space_group": "C2/m", "property": "orbital make-up of the electronic states", "method": {"name": "r²SCAN, with Löwdin's projections of the states", "program": "our DFT code", "known_error": "In our tests on 61 crystals, our DFT code and VASP agreed within 0.05 eV on a centre and 1 point on a share nine times in ten, but another choice of orbitals often changes a share by 10 to 60% of itself, and typically moves a centre by 0.1 eV, or by 0.3 for an early metal's d and 0.7 for a metal's p."}, "notes": ["Our DFT code projects the states on free atoms' orbitals, made orthogonal by Löwdin's method, and our own script averages over energy, so counts and shares are approximate.", "A shell's centre is the mean energy of the middle 80% of its filled states, over all its element's atoms, and its marks are the means around their 10% and 90% points. Its count includes its share of the bonds, so a formally empty shell has one too.", "In our tests against measurement (in arXiv:1505.05245 and arXiv:2007.11150), r²SCAN put the d states of Zn and Cd 1.6 to 3.2 eV too high.", "Energies are from the Fermi level, and states are counted down to −17 eV. A shell may have gaps between its marks, so its centre is a mean and needn't be a level. Weight in a distant band can pull a mark far out, and the centre too.", "Densities of states are of both spins, and are converged to about 5%, except beside narrow peaks and in dips. Those at the Fermi level are averaged over about 0.1 eV, so beside a steep edge they take in its tail."], "caution": "Some of these results are doubtful; see the notes after them.", "values": {"filled_shells": {"Zn 3d": {"electrons_per_atom": 10.0, "centre_eV": -7.98, "lower_mark_eV": -8.7, "upper_mark_eV": -7.4}, "Al 3p": {"electrons_per_atom": 3.6, "centre_eV": -4.37, "lower_mark_eV": -8.6, "upper_mark_eV": -1.1}}, "states_at_the_fermi_level_per_eV_per_atom": 0.25, "mean_states_per_eV_per_atom_in_ranges_from_the_fermi_level": {"−1.5 to 0 eV": 0.27, "−0.3 to 0 eV": 0.25, "0 to 0.3 eV": 0.23, "0 to 1.5 eV": 0.26}, "shares_at_the_fermi_level_percent": {"Al 3p": 9, "Zn 3d": 2, "the rest": 89}, "states_at_the_fermi_level_per_eV_per_atom_of_its_element": {"Zn 3d": 0.007, "Al 3p": 0.28}}, "structure": {"cell": {"a": 5.197, "b": 12.272, "c": 6.727, "beta": 112.95}, "sites": [["Mg", "2a", 0, 0, 0], ["Zn", "2c", 0, 0, 0.5], ["Zn", "4e", 0.25, 0.25, 0], ["Zn", "8j", 0.111, 0.39, 0.2171], ["Zn", "8j", 0.1751, 0.1765, 0.3502], ["Al", "2d", 0, 0.5, 0.5]], "relaxed_in": "r²SCAN", "starting_structure": "a calculated one from the Alexandria database"}, "ground_state": {"method": "r²SCAN", "program": "our DFT code", "energy_above_hull_meV_per_atom": 50, "magnetic_order": "none"}, "notes_on_the_results": {"notes": ["Within 1.5 eV of the Fermi level the density of states, per eV and atom and averaged over about 0.1 eV, is highest (0.33) at −0.65 eV. Within 1.5 eV of the Fermi level it is lowest (0.20) at −1.40 eV.", "The rest of the states lies in shells that aren't named, such as most elements' outer s, or in no orbital, as between the atoms. At the Fermi level it is so large that the named shells are a poor description. Most metals' empty p shells aren't projected on, so their neighbours' counts and shares take in part of that weight."]}, "run_times": {"this_property": ["Our DFT code, r²SCAN single point with density of states (13 atoms, 384 k-points, 2,475-point k-mesh for the density of states): 66 s on 16 vCPUs (AMD EPYC)."]}}